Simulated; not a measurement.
{"formula": "MnF2", "space_group": "P4_2/mnm", "property": "the paramagnet's gap, local moments and mass enhancement, from its d electrons' repulsion", "method": {"name": "DFT+DMFT, starting from the crystal as relaxed in r²SCAN+U (U = 1.7 eV on Mn)", "program": "w2dynamics 1.1.5; Quantum ESPRESSO 7.5; TRIQS 4.0.2", "settings": {"double_counting": "following", "kelvin": 600, "anion_u": true}, "run_in": "r²SCAN+DMFT at 600 K", "by_quantity": ["band gap: r²SCAN+DMFT at 600 K, paramagnetic"], "in_general": "Dynamical mean-field theory solves open d shells' density–density repulsion by quantum Monte Carlo, without magnetic order, spin–orbit coupling or correlations between atoms. It starts from DFT, with a fixed U lowering anions' p levels. U is from linear response (±0.5 eV), and J 70% of the atom's. Gaps are mostly within 1 eV of measurement (Fe₂O₃'s is nearly doubled), γ within about threefold. Some Mott insulators stay metallic. Its bands are r²SCAN's, or PBEsol's if that loop fails, lets a d count run away or loses a high spin. In our tests its gaps on r²SCAN's and PBEsol's bands differed by up to about 0.8 eV, either way. On r²SCAN's its γ was lower in 9 of 10 metals, typically by 15%, and so further below measurement in 8. On r²SCAN's bands over a third of the high-spin oxides of Mn, Fe and Co didn't settle, and so got no values. On PBEsol's, the fluoride MnF₂'s gap is 2 to 4 eV too narrow. Quantum ESPRESSO gives the bands and U. TRIQS gives the orbitals and lattice sums, and w2dynamics the Monte Carlo, which TRIQS repeats. Our own scripts run the loop, fit the self-energy, and derive gaps, masses and γ.", "caveats": ["A broad band may give none, though it holds many states. The gap is found from a self-energy that is continued from imaginary frequencies, so gaps that differ by under about 0.4 eV may differ only by noise.", "Hund's coupling, the double counting and the use of a U on anions were chosen here to suit measured gaps, masses and heat capacities, perhaps including this crystal's."]}, "notes": ["DFT+DMFT of the paramagnet at 600 K, by w2dynamics and TRIQS on Quantum ESPRESSO's r²SCAN bands without spin (with a GGA's pseudopotentials). The p levels are lowered by a fixed U, from linear response in other compounds: 12 eV on F. The d shells have U from linear response in PBEsol and J at 70% of the free atom's: 6.9 and 0.76 eV for Mn."], "caution": "Some of these results are doubtful; see the notes after them.", "values": {"paramagnet's_state_by_DMFT_(insulator_semimetal_bad_metal_damped_metal_or_Fermi_liquid)": "insulator", "paramagnet's_gap_by_DMFT_in_eV": 5.7, "magnetic_ions'_share_of_the_states_at_the_poorer_edge_of_the_gap_by_DMFT_taken_as_0_if_there_is_no_gap_or_a_wide_band_sets_it_in_%": 0, "mass_enhancement_by_DMFT": null, "electronic_heat_capacity_coefficient_γ_by_DMFT_per_formula_unit_in_mJ/(mol_K²)": null, "paramagnet's_largest_lasting_local_moment_along_one_axis_by_DMFT_in_μB": 4.9, "largest_instantaneous_local_moment_along_one_axis_by_DMFT_in_μB": 4.93}, "structure": {"cell": {"a": 4.887, "c": 3.319}, "sites": [["Mn", "2a", 0, 0, 0], ["F", "4f", 0.3051, 0.3051, 0]], "relaxed_in": "r²SCAN+U (U = 1.7 eV on Mn)", "starting_structure": "a measured one from the Crystallography Open Database"}, "notes_on_the_results": {"notes": ["The paramagnet is an insulator, with a gap of 5.7 eV, where the bands have none. A wide band with few states sets that gap. The main bodies of states begin 6.9 eV apart, and are 87% Mn d on the filled side and 96% Mn d on the empty one.", "Mn's d shell holds 5.07 electrons with its share of the bonds (5.22 in the bands), and that number fluctuates by ±0.27. Electrons in each orbital, lowest level first (x lies along a, and z at right angles to a and b): t₂g 1.01; t₂g 1.01; t₂g (dx²−y²) 1.01; eg 1.02; eg 1.03.", "Mn's moment is 4.93 μB at any instant, as a root mean square along one axis, and 4.92 μB of that lasts rather than being screened. Its d states peak at about −5.0, −3.1, +4.1 and +5.6 eV from the middle of the gap. Peaks that lie over 1 eV away are rough, and may merge. A broad band may give none, though it holds many states. The gap is found from a self-energy that is continued from imaginary frequencies, so gaps that differ by under about 0.4 eV may differ only by noise. A fluoride's gap can be far too narrow here: on PBEsol's bands with the anions' U, MnF₂'s is about 6 eV, where experiments give 8 to 10 (as quoted by Acharya et al., arXiv:2204.11081)."], "on_the_method": {"caveats": ["A fluoride's gap can be far too narrow here: on PBEsol's bands with the anions' U, MnF₂'s is about 6 eV, where experiments give 8 to 10 (as quoted by Acharya et al., arXiv:2204.11081)."]}}, "run_times": {"this_calculation": ["Quantum ESPRESSO, DFPT@PBEsol linear-response Hubbard U with its ground state (6 atoms, 1 perturbed atom, coarse k- and q-meshes): 2.1 min on 16 vCPUs (AMD EPYC)."]}}